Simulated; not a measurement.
{"material": "amorphous Hf₇₀Te₃₀ oxide", "nominal_atomic_percent": {"Hf": 23.33, "O": 66.67, "Te": 10.0}, "how_its_cells_were_made": "The learned potential PET-MAD-S 1.6 cooled 6 melts of about 100 atoms (starting temperature 4000 to 4400 K) at 89 to 98 K/ps, with its pressure corrected to DFT's, to 45% of their starting temperature, and then to 300 K in a few ps. VASP, in r²SCAN+rVV10 without spin, then relaxed each glass's atoms and volume at 0 K. Springs kept the hot anions from pairing. So fast a quench leaves more disorder than a real glass has, and the composition may really crystallise or unmix.", "cells": 6, "density": {"method": "The volume that VASP's r²SCAN+rVV10 gave after the learned potential's quench.", "known_error": "It was 4% from the measured density (root mean square) in 45 oxide glasses and dense films.", "g_per_cm3": 7.93}, "thermal_conductivity": {"method": "Calculated by the harmonic theory of Allen and Feldman, in r²SCAN+rVV10 without spin, by our plane-wave PAW DFT code. That relaxed each cell's atoms again at its volume, to 0.003 eV/Å, and found its force constants by perturbation theory, at 500 eV and Γ. They were interpolated to 4×4×4 wavevectors, with the long-ranged forces of the Born charges. A mode's diffusivity sums its couplings to the others by the heat flux, and we gave that sum's delta function a Gaussian's standard deviation of 1 to 1.1 meV, which is four spacings of the lower half of the modes. The modes have Bose–Einstein statistics, and the structure is frozen at every temperature. Anharmonicity, the long free paths of sound waves, any electrons' heat and a film's interfaces are left out.", "known_error": "It usually reads low, and it failed its check on films. For about 55 bulk oxide glasses at room temperature, it gave a median 0.8 of the measured value, and 0.65 to 1.1 for eight in ten. About a quarter of those were measured as diffusivities, which we multiplied by our own heat capacities. For 19 oxide and nitride films the median was 0.8 too, but that range was 0.5 to 1.6, and it predicted the changes between one laboratory's films no better than assuming none. In–Zn and In–Ga–Zn oxides read 0.45 to 0.75, and no oxide of Hf or Zr could be checked. Other temperatures are nearly unchecked, and the cold values can be much lower still, as Si₃N₄'s was at 100 K.", "numerical_tests": "In tests on three to fourteen oxide cells each, other k-points, a higher cutoff or HSE06 moved the value at 300 K by under 2%. Twice the atoms moved Al₂O₃'s by 2%, and SiO₂'s by −1 ± 8%. VASP's force constants, with our own sum, agreed within 3% in two cells.", "at_300_k_w_per_m_k": 0.699, "its_standard_error_over_the_cells": 0.02, "by_cell_at_300_k_w_per_m_k": {"1": 0.619, "2": 0.739, "3": 0.7, "4": 0.668, "5": 0.689, "6": 0.777}, "thermal_diffusivity_at_300_k_mm2_per_s": 0.3, "by_temperature_w_per_m_k": {"100 K": 0.356, "150 K": 0.482, "200 K": 0.578, "250 K": 0.648, "300 K": 0.699, "400 K": 0.763, "500 K": 0.799, "600 K": 0.821}}, "minimum_thermal_conductivity": {"method": "Cahill and Pohl's formula, for comparison, with the speeds of sound from Voigt's averages of VASP's r²SCAN+rVV10 elastic constants. For those a learned potential proposed how the ions follow a strain.", "known_error": "For about 75 oxides and nitrides, the value at 300 K was a median 1.0 times the measured one, and 0.7 to 1.6 for eight in ten. Such cells' Young's moduli average about a fifth under the measured ones, so the speeds are probably a tenth low.", "longitudinal_and_transverse_speeds_km_per_s": [4.15, 2.25], "at_300_k_w_per_m_k": 0.78, "at_high_temperature_w_per_m_k": 0.84}, "thermodynamics": {"method": "Our harmonic sums over the same r²SCAN+rVV10 modes of our DFT code, at constant volume.", "known_error": "They weren't checked against measurements. They leave out anharmonicity, expansion, the glass transition and the configurational entropy.", "heat_capacity_j_per_g_k": {"100 K": 0.131, "150 K": 0.19, "200 K": 0.235, "250 K": 0.269, "300 K": 0.294, "400 K": 0.325, "500 K": 0.344, "600 K": 0.355}, "vibrational_entropy_at_300_k_j_per_k_and_mole_of_atoms": 21.4, "zero_point_energy_mev_per_atom": 65.7}, "vibrations": {"method": "Our sums over the same harmonic r²SCAN+rVV10 modes and Allen–Feldman diffusivities of our DFT code, with the cells pooled. A participation ratio is 1 where all atoms share a mode's energy equally.", "known_error": "They weren't checked against measurements. In four cells of various glasses, VASP's wavenumbers agreed within about 5 cm⁻¹ (root mean square). So small a cell describes the lowest band poorly, and overstates a localised mode's participation ratio.", "columns": ["per cent of the modes", "their mean diffusivity in mm²/s", "per cent of the conductivity at 300 K", "their mean participation ratio at Γ", "per cent of the infrared intensity at Γ, by the Born charges of every cell"], "by_wavenumber_per_cm": {"0 to 50": [2.5, 0.669, 7.2, 0.22, 0.2], "50 to 100": [9.4, 0.401, 16.2, 0.26, 1.0], "100 to 150": [10.6, 0.326, 14.5, 0.29, 2.1], "150 to 200": [9.6, 0.291, 11.4, 0.35, 3.7], "200 to 250": [8.4, 0.234, 7.8, 0.35, 6.7], "250 to 300": [7.0, 0.237, 6.3, 0.33, 9.3], "300 to 350": [6.4, 0.266, 6.1, 0.31, 14.7], "350 to 400": [6.6, 0.275, 6.1, 0.3, 13.2], "400 to 450": [6.6, 0.274, 5.7, 0.3, 10.4], "450 to 500": [6.2, 0.279, 5.0, 0.27, 8.9], "500 to 550": [5.3, 0.265, 3.7, 0.25, 5.7], "550 to 600": [4.8, 0.26, 3.0, 0.23, 5.6], "600 to 650": [4.3, 0.273, 2.5, 0.23, 7.0], "650 to 700": [3.6, 0.289, 2.0, 0.23, 4.2], "700 to 750": [3.8, 0.264, 1.7, 0.21, 2.7], "750 to 800": [2.8, 0.162, 0.7, 0.14, 1.8], "800 to 850": [1.6, 0.094, 0.2, 0.08, 1.6], "850 to 900": [0.7, 0.086, 0.1, 0.03, 0.9], "900 to 950": [0.1, 0.018, 0.0, 0.03, 0.1]}}, "dielectric_response": {"method": "Perturbation theory in r²SCAN+rVV10 by our DFT code, on a shifted 2×2×2 mesh, with the ions' part from the harmonic modes at Γ. One soft mode can dominate that part in a cell, so these are medians over every cell.", "known_error": "These weren't themselves checked against measurements. In 356 oxide cells both constants were a median 2% above those of a method in VASP, whose static constant erred by about 25% against measured oxides. That one was 1.6 to 1.8 times too high for five of nine films with much La or Zr, and only 0.4 to 0.6 of the four highest measured constants, those of Nb₂O₅, SrTa₂O₆, LaLuO₃ and a bismuth borate.", "electronic_dielectric_constant": 4.34, "static_dielectric_constant": 19.0, "mean_born_charges_e": {"Hf": 5.02, "O": -2.4, "Te": 4.32}}, "run_times": ["r²SCAN+rVV10 relaxation, perturbation theory with a field and Allen–Feldman sums in our DFT code, 6 runs (99 to 102 atoms): 630 to 866 s each on 16 vCPUs (AMD EPYC)."]}